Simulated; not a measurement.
{"formula": "Co2Pd9Au", "space_group": "P4/mmm", "property": "electric field gradients and quadrupole couplings", "method": {"name": "r²SCAN", "program": "our DFT code", "known_error": "These runs use our DFT code's usual PAW data, as the ground state did."}, "notes": ["The gradients are for atoms at rest. Vzz is the tensor's principal value of largest size. A coupling is the size of eQVzz/h, for the isotope's tabulated quadrupole moment Q (Stone, IAEA, INDC(NDS)-0833, 2021). A site's number counts its element's sites in the structure's order.", "Spin–orbit coupling is left out, which can move the gradients at and beside Au. In our tests it moved some heavy elements' by next to nothing, and Bi's in Bi₂Se₃ by over half.", "The gradients are those of the magnetic state, whose order, uneven filling of the orbitals or slight distortion can give a site a gradient or an asymmetry that the structure's symmetry forbids. Where it makes a site's atoms differ, the largest is given. An NQR line leaves out the hyperfine field of that order, which would split it.", "The remaining notes are on the crystal's structure and ground state.", "r²SCAN puts the magnetic metals Cr, Fe and Co too low in energy beside many of their compounds, so one that has been made can seem unstable, most of all where that element is among its competing phases.", "r²SCAN can give a metal moments that are too large, or that the real one lacks, and can choose the wrong order."], "caution": "Some of these results are doubtful; see the notes after them.", "structure": {"cell": {"a": 3.869, "c": 11.784}, "sites": [["Co", "2g", 0, 0, 0.3333], ["Pd", "1c", 0.5, 0.5, 0], ["Pd", "2e", 0, 0.5, 0.5], ["Pd", "2h", 0.5, 0.5, 0.3389], ["Pd", "4i", 0, 0.5, 0.1766], ["Au", "1a", 0, 0, 0]], "relaxed_in": "r²SCAN", "starting_structure": "a calculated one from the Alexandria database"}, "values": {"sites": {"Co": {"Vzz_1e21_V_per_m2": -2.69, "asymmetry": 0.0, "isotope": "59Co", "quadrupole_coupling_size_MHz": 27.3, "highest_NQR_line_MHz": 5.85}, "Pd1": {"Vzz_1e21_V_per_m2": 1.89, "asymmetry": 0.0, "isotope": "105Pd", "quadrupole_coupling_size_MHz": 30.2, "highest_NQR_line_MHz": 9.05}, "Pd2": {"Vzz_1e21_V_per_m2": -1.35, "asymmetry": 0.88, "isotope": "105Pd", "quadrupole_coupling_size_MHz": 21.5, "highest_NQR_line_MHz": 5.79}, "Pd3": {"Vzz_1e21_V_per_m2": -1.29, "asymmetry": 0.0, "isotope": "105Pd", "quadrupole_coupling_size_MHz": 20.6, "highest_NQR_line_MHz": 6.18}, "Pd4": {"Vzz_1e21_V_per_m2": 0.72, "asymmetry": 0.7, "isotope": "105Pd", "quadrupole_coupling_size_MHz": 11.4, "highest_NQR_line_MHz": 3.18}, "Au": {"Vzz_1e21_V_per_m2": 2.21, "asymmetry": 0.0, "Vzz_axis": "along c", "isotope": "197Au", "quadrupole_coupling_size_MHz": 29.2, "highest_NQR_line_MHz": 14.6}}}, "ground_state": {"method": "r²SCAN", "program": "our DFT code", "energy_above_hull_meV_per_atom": 19, "magnetic_order": "ferromagnetic"}, "notes_on_the_results": {"notes": ["At Au, a coarser mesh of k-points changes the gradient by 12%.", "By Löwdin's projections in our DFT code, Au's d orbitals hold 9.71 electrons, and dxy + dx²−y² − (dxz + dyz)/2 − dz² is −0.01, with z along the axis of Vzz. These counts move charge from anions to cations, so they compare only between sites with like neighbours, and to about 0.03 electron. A positive imbalance makes Vzz more positive, but uneven p orbitals, which aren't counted, often outweigh it.", "The gradient at Pd1, Pd2, Pd3 and Pd4 is what is left of large parts that cancel. In our repeats of gradients over 0.3 × 10²¹ V/m² that passed our other checks, our DFT code's and VASP's sizes differed by over a quarter at 3 of 36 sites of Pd.", "The gradient at Au is less sure than the known error says. Those of linear gold(I) were 11 to 38% too small, and those of square-planar gold(III) up to 1.9 mm/s off, most of all where the measured one is near zero.", "At Co, Pd1, Pd2, Pd3 and Pd4, a coarser mesh of k-points may change the gradient by up to a quarter, or by 0.04 × 10²¹ V/m² where it is small.", "Where the asymmetry is near 1, Vzz's sign and axis say little."]}, "run_times": {"this_property": ["Our DFT code, r²SCAN single point with electric field gradients (12 atoms, 1,152 k-points, spin-polarised): 54 s on 16 vCPUs (Intel Xeon).", "Our DFT code, r²SCAN single point with electric field gradients on a coarser k-mesh as a check (12 atoms, 486 k-points, spin-polarised): 70 s on 4 vCPUs (Intel Xeon).", "Our DFT code, r²SCAN single point (12 atoms, 486 k-points, spin-polarised): 32 s on 16 vCPUs (AMD EPYC).", "Together these used 28 vCPU-minutes."]}}